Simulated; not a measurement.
{"formula": "CsRh(HF2)F4", "space_group": "P-1", "property": "refractive index and optical absorption", "method": {"name": "r²SCAN by independent particles, moved to HSE06's gap, without excitons, local fields, phonons or spin–orbit coupling", "program": "dft", "known_error": "We have no test on magnets, and in our tests on 54 other crystals with direct gaps over 1.2 eV, it missed the refractive index measured below the gap by 3% on average."}, "notes": ["The onsets share the error of HSE06's gap. In our one test on a magnet of a 4d or 5d metal HSE06's gap was about 2 eV wider than the measured one, and in 44 magnetic insulators of 3d metals it missed by 0.7 eV on average.", "Coordinates of k are in the reciprocal axes of the conventional cell.", "The remaining notes are on the crystal's structure and ground state.", "r²SCAN can choose the wrong magnetic order, or give one to a crystal that really has none."], "caution": "Some of these results are doubtful; see the notes after them.", "values": {"refractive_index_at_long_wavelengths": 1.6, "electronic_permittivity": 2.57, "refractive_index_at_589_nm": 1.63, "refractive_index_at_589_nm_by_polarisation": {"at 33° from b": 1.52, "at 43° from a": 1.67, "at 51° from c": 1.7}, "birefringence_at_long_wavelengths": 0.154, "birefringence_at_589_nm": 0.174, "abbe_number": null, "onset_of_direct_absorption_at_1_per_μm_eV": 2.65, "onset_above_band_gap_eV": 0.05, "onset_of_direct_absorption_at_10_per_μm_eV": 4.85, "direct_absorption_at_589_nm_per_μm": 0, "efficiency_of_an_ideal_solar_cell_0.5_μm_thick_by_direct_absorption_percent": 4.3}, "structure": {"cell": {"a": 5.226, "b": 5.166, "c": 5.503, "alpha": 88.29, "beta": 97.34, "gamma": 104.75}, "sites": [["Cs", "1a", 0, 0, 0], ["Rh", "1h", 0.5, 0.5, 0.5], ["H", "1f", -0.5, 0, 0.5], ["F", "2i", 0.1561, 0.2908, 0.5438], ["F", "2i", 0.3642, 0.6024, 0.1862], ["F", "2i", 0.4406, 0.8294, 0.6347]], "relaxed_in": "r²SCAN", "starting_structure": "a calculated one from the Alexandria database"}, "ground_state": {"method": "r²SCAN", "program": "dft", "energy_above_hull_meV_per_atom": 15, "magnetic_order": "ferromagnetic", "kind_of_order_is_decided_in_this_method": false}, "notes_on_the_results": {"notes": ["Every transition is moved up by 1.76 eV, which makes the least direct gap 2.60 eV, as in HSE06. That is also its band gap.", "The transition across r²SCAN's least direct gap, at the zone-boundary point k = (0.5, 0, −0.5), is forbidden or nearly so: its Kane energy 2|p|²/m is under 0.01 eV. No transition at that point up to 3.0 eV higher has a mean Kane energy of 1 eV.", "Some polarisation reaches 1 per μm at 2.63 eV, but from 2.92 to 4.44 eV none does, and only at 4.54 eV do they all. The first polarisation lies nearly perpendicular to the bc plane and the last at 42° from a, 34° apart. In between, the strongest absorption falls back to 0.00 per μm, at 3.10 eV.", "Up to 10 eV, the mean ε₂, smoothed by 0.1 eV, has 6 peaks, of which the lowest in energy and the most prominent are 0.20 at 2.8 eV, 3.2 at 5.1 eV, 2.7 at 7.9 eV and 7.3 at 8.7 eV.", "The mean index rises by 0.0464 from 656 to 486 nm, for an Abbe number of 13.7, which doesn't count, since the crystal absorbs at or near those wavelengths.", "Sunlight (AM1.5G) offers 5.1 mA/cm² above the band gap of 2.60 eV, of which a film 500 nm thick on a mirror, with no reflection at its front, absorbs 2.1. With only the radiative loss of a perfect absorber with that gap, a film's efficiency would be 4.3%. That is as uncertain as the absorption near the edge.", "The shift exceeds the gap that it corrects, so the strength of the absorption near the edge is uncertain. Where that absorption is strong, the index is uncertain too, even at long wavelengths. In a magnet one shift for all transitions is crude, and those within an ion's own shell, which colour many such crystals, are missing.", "A weaker band lies below the main absorption, and the onset at 1 per μm may be either's.", "The remaining notes are on the crystal's structure and ground state.", "The crystal's relaxation moved far from the starting structure.", "The magnetic order is undecided, since the lowest states are too close to rank with confidence.", "The gap depends on the order: in r²SCAN and on the same k-points, another state, with opposed spins and no net moment, has a gap that is 0.09 eV wider.", "Without a U, the gap in r²SCAN of a compound with moments on an open d shell can be several times too narrow.", "The ground state leaves out spin–orbit coupling, which is strong on Rh, and can change or remove the moments, and with them the order and any gap."]}, "run_times": {"this_property": ["HSE06 single point with band energies (9 atoms, 48 k-points, bands at 6 k-points, spin-polarised): 42 s on 16 vCPUs (Intel Xeon).", "r²SCAN single point with independent-particle optics (9 atoms, 320 k-points, 70 bands, k·p interpolation between the k-points, spin-polarised): 46 s on 16 vCPUs (Intel Xeon).", "r²SCAN single point with independent-particle optics (9 atoms, 320 k-points, 1 k-point for the optics, 18 empty bands, spin-polarised): 48 s on 16 vCPUs (Intel Xeon).", "Together these used 36 vCPU-minutes."]}}